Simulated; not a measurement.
{"formula": "NiPd6Au2", "space_group": "C2/m", "property": "magnetic ground state among collinear orders", "method": {"name": "r²SCAN", "program": "dft", "known_error": "On metals of V to Ni other than oxides and halides in our tests, it told rightly whether a magnet has a net moment or is an antiferromagnet in 82 of 96, made strong magnets' net moments 14% too large on average, and gave moments to 13 of 22 that have no magnetic order. Its competing phases and elements may have used any of our builds. Put on one zero, their energies agreed within 0.13 meV per atom in nine of ten, but about one magnetic run in fifty ended in another state."}, "notes": ["The moments are spins alone, and a site's is that within a sphere whose radius is about 0.4 of its atom's shortest bond.", "A label such as Pd1 counts that element's sites, in the structure's order.", "The values with spin–orbit coupling rest on a further run, with no atom moved and the spins started along c. All the others leave it out.", "Moments that are too large can reverse the polarisation's sign, as they do in iron.", "In our tests r²SCAN made most magnetic metals' net moments too large, a few by over half. A weak moment can be several times too large, and even a large one may not be real."], "caution": "Some of these results are doubtful; see the notes after them.", "values": {"magnetic_order": "ferromagnetic", "kind_of_order_is_decided_in_this_method": true, "net_moment_μB_per_formula_unit": 2.6, "magnetisation_T": 0.22, "site_moments_μB": {"Ni": 1.31, "Pd1": 0.19, "Pd2": 0.29, "Pd3": 0.21}, "spin_polarisation_at_fermi_level_percent": -58, "with_spin_orbit": {"sizes_of_spin_moments_μB": {"Ni": 1.3, "Pd": 0.22}, "net_spin_moment_μB_per_formula_unit": 2.53}, "without_it_on_the_same_k_points": {"sizes_of_spin_moments_μB": {"Ni": 1.31, "Pd": 0.23}, "net_spin_moment_μB_per_formula_unit": 2.58}, "list_of_orders": [{"order": "parallel spins", "energy_meV_per_magnetic_atom": 0}, {"order": "spins opposed in none of the Ni–Ni pairs at 3.94 Å, none at 4.84 Å and all at 8.25 Å", "energy_meV_per_magnetic_atom": 2.9}, {"order": "spins opposed in none of the Ni–Ni pairs at 3.94 Å, half at 4.84 Å and none at 8.25 Å", "energy_meV_per_magnetic_atom": 22}, {"order": "spins opposed in half of the Ni–Ni pairs at 3.94 Å, 1/4 at 4.84 Å and 1/4 at 8.25 Å", "energy_meV_per_magnetic_atom": 29}, {"order": "spins opposed in all of the Ni–Ni pairs at 3.94 Å, half at 4.84 Å and half at 8.25 Å", "energy_meV_per_magnetic_atom": 53}]}, "structure": {"cell": {"a": 8.841, "b": 3.942, "c": 8.317, "beta": 109.47}, "sites": [["Ni", "2a", 0, 0, 0], ["Pd", "4i", 0.0061, 0, 0.6815], ["Pd", "4i", 0.3261, 0, 0.1067], ["Pd", "4i", 0.3456, 0, 0.7918], ["Au", "4i", 0.3324, 0, 0.4419]], "relaxed_in": "r²SCAN", "starting_structure": "a calculated one from the Alexandria database"}, "ground_state": {"method": "r²SCAN", "program": "dft", "energy_above_hull_meV_per_atom": 21}, "notes_on_the_results": {"notes": ["By their coarse meshes of k-points, the list's energies can be several meV off.", "The polarisation is averaged over about 0.1 eV, and is negative since it favours the minority spin.", "This is the lowest state found from ten collinear starts. The list's distances and energies, per Ni, are from rougher runs with fewer k-points, on the structure relaxed from parallel spins. With the full k-points, and relaxed only where that promised a gain, the best other state lies 5.8 meV per Ni higher. The list leaves out further states, from +32 up."]}}